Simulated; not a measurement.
{"formula": "ErMo(CN)8·4H2O", "space_group": "P4/nmm", "property": "effective masses", "method": {"name": "r²SCAN+rVV10 without spin–orbit coupling or phonons, as the bare bands' conductivity masses, averaged over each edge's carriers at 300 K", "program": "Our DFT code and BoltzTraP2 26.3.1"}, "notes": ["A carrier's mass is the harmonic mean over directions.", "The distance to the next band is the least at one k-point, among the states within 0.1 eV of the edge.", "Real 4f levels, which are left out, can lie within the gap, and then take the place of a band edge.", "The moments are held in their order, which a real crystal may have lost at 300 K. Another order, even of nearly the same energy, can halve or double a heavy mass.", "Values are capped at 50 mₑ. A heavier mass is only rough, and the interpolation's noise can make it far too light.", "The remaining notes are on the crystal's structure and ground state.", "Er is calculated as trivalent, with its 4f electrons held in the core, so their moment and levels are left out. Its PAW file is pslibrary's, regenerated with an added f projector that was set by agreement with VASP.", "Without a U, the gap in r²SCAN+rVV10 of a compound with moments on an open d shell can be several times too narrow.", "r²SCAN+rVV10 can choose the wrong magnetic order, or give one to a crystal that really has none."], "caution": "Some of these results are doubtful; see the notes after them.", "structure": {"origin_choice": 2, "cell": {"a": 10.398, "c": 7.657}, "sites": [["Er", "2c", 0.25, 0.25, 0.2926], ["Mo", "2a", 0.75, 0.25, 0], ["C", "8i", 0.25, 0.5526, 0.0802], ["C", "8i", 0.25, 0.6295, 0.7723], ["O", "8j", 0.1147, 0.1147, 0.4508], ["N", "8i", 0.25, 0.0524, 0.1298], ["N", "8i", 0.25, 0.5661, 0.6482], ["H", "16k", 0.0432, 0.1501, 0.5186]], "relaxed_in": "r²SCAN+rVV10", "starting_structure": "a measured one from the Crystallography Open Database"}, "values": {"electron_mass_mₑ": 26, "electron_masses_by_direction_mₑ": {"in the ab plane": "over 50", "along c": 9.9}, "electron_density_of_states_mass_mₑ": 10, "effective_density_of_conduction_states_at_300_K_per_cm3": 8.1e+20, "conduction_bottom_at": "X", "distance_to_the_next_conduction_band_of_its_spin_eV": 2.44, "hole_mass_mₑ": 20, "hole_masses_by_direction_mₑ": {"in the ab plane": 48, "along c": 9.3}, "hole_density_of_states_mass_mₑ": 11, "effective_density_of_valence_states_at_300_K_per_cm3": 8.6e+20, "valence_top_at": "A", "distance_to_the_next_valence_band_of_its_spin_eV": 0.9}, "ground_state": {"method": "r²SCAN+rVV10", "program": "our DFT code", "energy_above_hull_meV_per_atom": 380, "magnetic_order_without_4f_moments": "antiferromagnetic"}, "notes_on_the_results": {"notes": ["Electrons, whose edge lies at X: 150 mₑ in the ab plane and 9.92 along c, with a harmonic mean of 26.2. Their density-of-states mass, with all bands and valleys, is 10.2 mₑ. At the edge's own wavevector, the next band of its spin lies 2.56 eV higher. Among the states within 0.1 eV of the edge, that vertical distance falls to about 2.44 eV.", "HSE06 puts the conduction bottom at Γ, so the electrons' masses may differ from these.", "HSE06 puts the valence top at R, so the holes' masses may differ from these.", "The gap of these bands, 1.34 eV, is well under HSE06's, 2.35, so their edges may be other states than the real ones, or have other shapes."], "on_the_method": {"known_error": "We have no test on magnets or on bands as narrow as its electrons' and holes', whose masses depend strongly on the functional, and whose real carriers often hop as small polarons."}}, "run_times": {"this_property": ["Our DFT code, r²SCAN+rVV10 single point with band energies, 4 runs (60 atoms, 54 k-points, spin-polarised): from 69 s (bands at 15 k-points) to 8.3 min (bands at 320 k-points) on 16 vCPUs, summing to 22 min.", "BoltzTraP2, band interpolation and Boltzmann transport (60 atoms, 4 bands, 55 irreducible k-points): 2 s on 4 vCPUs (Intel Xeon).", "Together these used 5.8 vCPU-hours."]}}